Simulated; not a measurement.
{"formula": "GeO2", "space_group": "Pna2_1", "property": "Pockels effect", "method": {"name": "r²SCAN perturbation theory for χ⁽²⁾, the Raman tensors, the Born charges and the vibrations at Γ, in a clamped cell at 0 K and at low optical frequency", "program": "The DFT code, with our own scripts for combining those by Veithen, Gonze and Ghosez's formula", "known_error": "In our tests on ten bulk crystals with gaps over 1.5 eV in r²SCAN, a main entry was typically 16% from the measured one and 0.6 to 1.3 times it, but three or four times off against films of AlN and GaN, and other entries were rougher."}, "notes": ["r is in Voigt's notation, with x, y and z along a, b and c. Symmetry gives the entries that aren't listed, and all change sign in the inverted crystal.", "Each largest value is over all polarisations of the light and directions of the field. The field's sense, which isn't given, is the one that makes r positive, and its parts' signs follow that.", "A field E changes the refractive index n by −n³rE/2.", "The remaining notes are on the crystal's structure and ground state.", "The gap in r²SCAN is typically 20 to 30% too narrow, by our tests."], "values": {"largest_r_pm_per_V": 1.44, "largest_n3r_pm_per_V": 6.33, "largest_n3r_over_the_permittivity_along_the_field_pm_per_V": 1.22, "of_the_largest_r": {"light_polarised": "along c", "field": "along c", "electrons_part_pm_per_V": 1.16, "ions_part_pm_per_V": 0.28, "clamped_permittivity_along_the_field": 5.19, "vibrations_that_give_most": [{"frequency_cm-1": 288, "part_pm_per_V": 0.66, "kinetic_energy": "57% on Ge and 43% on O"}, {"frequency_cm-1": 222, "part_pm_per_V": 0.57, "kinetic_energy": "65% on O and 35% on Ge"}, {"frequency_cm-1": 424, "part_pm_per_V": -0.54, "kinetic_energy": "98% on O"}]}, "r_pm_per_V": {"r33": -1.44, "r23": 1.17, "r13": 1.15, "r51": 0.78, "r42": 0.46}, "electrons_parts_pm_per_V": {"r33": -1.16, "r23": 0.6, "r13": 0.48, "r51": 0.48, "r42": 0.6}, "ions_parts_pm_per_V": {"r33": -0.28, "r23": 0.58, "r13": 0.67, "r51": 0.3, "r42": -0.14}, "refractive_indices_for_light_polarised": {"along a": 1.646, "along b": 1.635, "along c": 1.637}}, "measured": ["Measured on GeO2 (α-quartz type, P3121): refractive index 1.695 (in the basal plane).", "Measured on GeO2 (α-quartz type, P3121): refractive index 1.735 (along c).", "Measured on GeO2 (P3221): refractive index 1.695 (single crystal, at 589 nm, in the basal plane, polarizing microscope).", "Measured on GeO2 (P3121): refractive index 1.735 (at 589 nm, along c, polarizing microscope)."], "structure": {"cell": {"a": 5.147, "b": 7.116, "c": 5.051}, "sites": [["Ge", "4a", 0.0668, 0.1247, 0], ["O", "4a", 0.0287, 0.08, 0.3379], ["O", "4a", 0.1111, 0.674, 0.4196]], "relaxed_in": "r²SCAN", "starting_structure": "a calculated one from the Alexandria database"}, "ground_state": {"method": "r²SCAN", "program": "dft", "energy_above_hull_meV_per_atom": 73, "magnetic_order": "none"}, "notes_on_the_results": {"notes": ["The electrons' response keeps r²SCAN's own gap, which is about 4.4 eV on its k-mesh, though a mesh can miss the band edges. The cell is clamped, as above its acoustic resonances, so the part that a piezoelectric strain adds is left out.", "The product n³r is largest for about the same light and field as r.", "The ratio of n³r to the clamped permittivity along the field is largest for about the same light and field as r.", "The remaining notes are on the crystal's structure and ground state.", "The crystal lies 73 meV per atom above another structure of this formula, one from the Materials Project in space group P4_2/mnm."]}, "run_times": {"this_property": ["r²SCAN DFPT Raman tensors and χ⁽²⁾ with their ground state (12 atoms, 3×3×3 k-mesh, 75-point k-mesh for the density and further k-points of its own for the field's response): 51 s on 16 vCPUs (Intel Xeon).", "r²SCAN DFPT Γ-point phonons, permittivity and Born charges with their ground state (12 atoms, 72 k-points, further k-points of its own for the field's response): 45 s on 16 vCPUs (Intel Xeon).", "Together these used 26 vCPU-minutes."]}}